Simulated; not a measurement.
{"formula": "AgNiO2", "space_group": "P6_3/mmc", "property": "surface energy and work function", "of": {"face": "(1 0 -1 1)", "terminations": ["Ag (out of AgO), with O (out of AgO) at 0.42 Å and Ni at 1.45 Å beneath it as cut", "O, with Ag (out of AgO) at 0.42 Å, Ni at 0.63 Å, O (out of AgO) at 0.84 Å and O at 1.26 Å beneath it as cut"]}, "method": {"name": "r²SCAN on a slab", "program": "dft", "known_error": "In our r²SCAN tests on four faces of Fe and Ni, work functions were 0.25 to 1.0 eV too low, and Fe's mean surface energy matched measurement; other magnets' are untested."}, "notes": ["The slab was started in the crystal's magnetic order, and no other was tried at the face.", "The surface stress is rough: in our test on one face of a metal, it went from 0.8 to 1.9 N/m with the mesh and the thickness.", "The moments are sizes, for each element's outermost atoms, however deep those lie. Each is within a sphere whose radius is about 0.4 of its atom's shortest bond, so a change in that bond at the face changes the value by that alone.", "The cut isn't flat, but goes round some atoms.", "The cut breaks 11.0 Ag–Ag (2.92 Å), 11.0 Ni–O (1.95 Å) and 2.7 Ag–O (2.08 Å) bonds per nm², for the two new faces together.", "The slab's two sides differ, so its energy and stress are their means, and any pair of numbers is in the order of the terminations.", "The slab's atoms weren't shaken in DFT, so any distortion that orders the orbitals at the face may have been missed. In our tests with a U on six faces whose ions have a choice of orbitals, shaking lowered two surface energies, by 12 and 23%.", "The slab is bare and stoichiometric. A learned potential (PET-OMat) chose its cut and starting positions, from which r²SCAN relaxed it, with its middle held. A reconstruction may have been missed, and no other thickness was tried.", "The remaining notes are on the crystal's structure and ground state.", "Without a U, r²SCAN can turn an insulating oxide or halide with moments into a metal.", "r²SCAN can give a metal moments that are too large, or that the real one lacks, and can choose the wrong order."], "caution": "Some of these results are doubtful; see the notes after them.", "values": {"mean_surface_energy_J_per_m2": 1.0, "work_function_eV": [4.66, 5.62], "mean_tensile_surface_stress_averaged_over_directions_N_per_m": 2.4, "outer_atoms_move_out_from_slab_middle_A": [{"Ag": -0.26}, {"O": -0.12}], "moment_within_spheres_of_topmost_atoms_μB": [{"Ni": 0.89}, {"Ni": 0.85}], "their_moment_within_spheres_in_the_crystal_μB": [{"Ni": 0.98}, {"Ni": 0.98}]}, "structure": {"cell": {"a": 2.924, "c": 12.223}, "sites": [["Ag", "2c", "1/3", "2/3", 0.25], ["Ni", "2a", 0, 0, 0], ["O", "4f", "1/3", "2/3", 0.0797]], "relaxed_in": "r²SCAN", "starting_structure": "a calculated one from the Materials Project", "slab": {"atoms": 40, "thickness_A": 12.4, "surface_cell": {"a": 2.92, "b": 12.57, "gamma": 83.3}}}, "ground_state": {"method": "r²SCAN", "program": "dft", "energy_above_hull_meV_per_atom": 0, "magnetic_order": "ferromagnetic"}, "notes_on_the_results": {"notes": ["In r²SCAN+U (U = 2.4 eV on Ni) the crystal is a metal. Here it's relaxed and cut without the U, which our slabs keep only for closed shells, or for magnets with a clear gap. The slab's d or f electrons may still have settled in other orbitals than the crystal's, which isn't checked directly.", "Another cut of this face gives 1.07 J/m².", "The remaining notes are on the crystal's structure and ground state.", "The Ni ions lie on a symmetry axis and, by a rough count from the net moment, may have their d level partly filled, and no run started from a Jahn–Teller distortion that alternates from ion to ion. So r²SCAN could have missed a gap that needs such a distortion, or an order of the orbitals or charges."]}, "run_times": {"this_property": ["The learned potential PET-OMat, first guess at the structure, which DFT may not use (8 atoms): 10 s on 4 vCPUs (Intel Xeon).", "The learned potential PET-OMat, screening and relaxations of candidate slabs, 3 runs (at most 96 atoms): from 40 s (1 face) to 4.0 min (13 faces) on 16 vCPUs (AMD EPYC), summing to 6.4 min.", "r²SCAN relaxation in a fixed cell, 5 runs (spin-polarised, cell with vacuum): from 35 s (16 atoms, 104 k-points, 7 steps) to 8.8 min (80 atoms, 21 k-points, 10 steps) on 16 vCPUs (AMD EPYC), summing to 14 min.", "r²SCAN single point, 9 runs (spin-polarised): from 49 s (16 atoms, 209 k-points, cell with vacuum) to 5.8 min (80 atoms, 50 k-points, cell with vacuum) on 16 vCPUs, summing to 17 min.", "Together these used 9.9 vCPU-hours.", "These runs were for 5 cuts of its faces together."]}}